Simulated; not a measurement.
{"formula": "SnS2", "space_group": "R-3m", "property": "electric field gradients and quadrupole couplings", "method": {"name": "r²SCAN+rVV10", "program": "dft", "known_error": "In our tests on 74 crystals, 83 quadrupole couplings of various elements lay typically 10% from the measured ones, and within 25% four times in five, though small ones can be far off."}, "notes": ["The gradients are for atoms at rest. Vzz is the tensor's principal value of largest size. A coupling is the size of eQVzz/h, for the isotope's tabulated quadrupole moment Q (Stone, IAEA, INDC(NDS)-0833, 2021).", "Spin–orbit coupling is left out, which can move the gradients at and beside Sn. In our tests it moved some heavy elements' by next to nothing, and Bi's in Bi₂Se₃ by over half.", "The remaining notes are on the crystal's structure and ground state.", "A crystal with this formula and space group has been made, but this one began from another, predicted structure, and needn't have the same arrangement of atoms.", "The gap in r²SCAN+rVV10 is typically 20 to 30% too narrow, by our tests."], "structure": {"cell": {"a": 3.651, "c": 20.068}, "sites": [["Sn", "3a", 0, 0, 0], ["S", "6c", 0, 0, 0.4065]], "relaxed_in": "r²SCAN+rVV10", "starting_structure": "a calculated one from the Open Quantum Materials Database"}, "values": {"sites": {"Sn": {"Vzz_1e21_V_per_m2": 0.83, "asymmetry": 0.0}, "S": {"Vzz_1e21_V_per_m2": -4.77, "asymmetry": 0.0, "Vzz_axis": "along c", "isotope": "33S", "quadrupole_coupling_size_MHz": 8.01, "highest_NQR_line_MHz": 4.0}}}, "ground_state": {"method": "r²SCAN+rVV10", "program": "dft", "energy_above_hull_meV_per_atom": 26, "magnetic_order": "none"}, "notes_on_the_results": {"notes": ["By Löwdin's projections, S's p orbital along the axis of Vzz holds 1.63 electrons, and the two across it 1.46 each on average. These counts move charge from anions to cations, so they compare only between sites with like neighbours, and to about 0.03 electron. In our tests an imbalance of under 0.2 electron followed the gradient poorly.", "The remaining notes are on the crystal's structure and ground state.", "The crystal lies 26 meV per atom above another structure of this formula, a measured one (COD 7038079) in space group P-3m1."]}, "run_times": {"this_property": ["r²SCAN+rVV10 single point with electric field gradients (3 atoms, 500 k-points): 5 s on 4 vCPUs (AMD EPYC).", "r²SCAN+rVV10 single point (3 atoms, 500 k-points): 4 s on 4 vCPUs (AMD EPYC).", "Together these used 36 vCPU-seconds."]}}